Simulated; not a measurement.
{"formula": "Nd3TaO7", "space_group": "C222_1", "property": "elastic stiffness", "method": {"name": "r²SCAN, from the stresses under strains of about 1% with the atoms relaxed, at 0 K", "program": "our DFT code", "known_error": "In our tests of r²SCAN on semiconductors and insulators without moments, the bulk modulus was typically 6% from the measured one (167 crystals), and the shear modulus 4%, mostly too high (57)."}, "notes": ["The constants are the independent ones, in Voigt's notation, with x along a and y in the plane of a and b.", "The first three moduli are a polycrystal's, as Hill's means of Reuss's and Voigt's bounds, and they give the sound speeds and the Debye temperature. The hydrostatic bulk modulus is a single crystal's, in the limit of zero pressure. The minimum conductivity is Cahill's estimate of what vibrations alone would carry in the same solid fully disordered, at high temperature, and isn't the crystal's.", "An elastically stable crystal can still have unstable vibrations.", "With 4f held in the core, any softening from those electrons' order or their response to a strain is left out. In our tests on 19 such crystals of trivalent lanthanides, eight of them elements, the bulk modulus was typically 4% from the measured one.", "The values leave out spin–orbit coupling.", "The remaining notes are on the crystal's structure and ground state.", "Nd is calculated as trivalent, with its 4f electrons held in the core, so their moment and levels are left out. Its PAW file is pslibrary's, regenerated with an added f projector that was set by agreement with VASP.", "The gap in r²SCAN is usually too narrow, but the 4f levels that are left out, above all Pr's and Tb's, can really lie inside a wide gap, and make the real one narrower still.", "With spin–orbit coupling a gap in r²SCAN is usually too narrow, so it needn't be nearer the real one than the gap without.", "The ground state's values with spin–orbit coupling are our DFT code's without it, plus the changes that VASP finds in r²SCAN, since our DFT code can't add it with our PAW files that hold 4f electrons in the core."], "caution": "The crystal's structure or ground state is in some doubt; see the notes after the results.", "values": {"bulk_modulus_GPa": 139, "shear_modulus_GPa": 77.2, "young_modulus_GPa": 196, "poisson_ratio": 0.27, "elastically_stable": true, "elastic_constants_GPa": {"C11": 161, "C12": 82.1, "C13": 98.7, "C22": 261, "C23": 116, "C33": 299, "C44": 103, "C55": 80.3, "C66": 72.7}, "density_g_per_cm3": 7.45, "hydrostatic_bulk_modulus_GPa": 132, "bulk_modulus_bounds_GPa": [132, 146], "shear_modulus_bounds_GPa": [75.0, 79.5], "universal_anisotropy_index": 0.41, "bulk_over_shear_modulus": 1.8, "young_moduli_along_x_y_z_GPa": [120, 202, 219], "linear_compressibilities_along_x_y_z_per_TPa": [4.56, 1.91, 1.1], "longitudinal_sound_speed_km_per_s": 5.7, "transverse_sound_speed_km_per_s": 3.22, "mean_sound_speed_km_per_s": 3.58, "debye_temperature_K": 435, "minimum_lattice_thermal_conductivity_W_per_m_K": 1.1}, "structure": {"cell": {"a": 7.766, "b": 10.863, "c": 7.665}, "sites": [["Nd", "4a", -0.0335, 0, 0], ["Nd", "8c", 0.2326, 0.2689, 0.2588], ["Ta", "4a", 0.4985, 0, 0], ["O", "4b", 0, 0.1368, 0.25], ["O", "4b", 0, 0.442, 0.25], ["O", "4b", 0, 0.8704, 0.25], ["O", "8c", 0.1735, 0.3744, 0.5396], ["O", "8c", 0.1988, 0.3796, 0.9778]], "relaxed_in": "r²SCAN", "starting_structure": "a measured one from the Crystallography Open Database"}, "ground_state": {"method": "r²SCAN", "program": "our DFT code", "energy_above_hull_meV_per_atom": 0, "magnetic_order_without_4f_moments": "none"}, "notes_on_the_results": {"notes": ["The remaining notes are on the crystal's structure and ground state.", "The ground state's band edges weren't searched for again with spin–orbit coupling, so its gap with that may be too wide."]}, "run_times": {"this_property": ["Our DFT code, r²SCAN relaxation in a fixed cell for the elastic constants, 7 runs (22 atoms, 60 k-points): from 20 s (4 steps) to 41 s (5 steps) on 16 vCPUs (AMD EPYC), summing to 3.7 min."]}}